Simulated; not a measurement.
{"formula": "Tl3TaS4", "space_group": "I-43m", "property": "relaxed structure and ground state", "method": {"name": "RPBE", "program": "dft", "in_general": "The crystal is relaxed with density functional theory in a plane-wave PAW code, using RPBE, a GGA functional, with spin. DFT starts from a learned potential's guess (PET-MAD or PET-OMat) where that lies near the starting structure, and from the starting structure too where the guess goes far. A few collinear magnetic orders are tried wherever a moment survives, and the relaxation keeps the starting symmetry unless such an order lowers it. All this is at 0 K, for perfectly ordered crystals, without zero-point energy, spin–orbit coupling, a Hubbard U or long-range dispersion forces.", "caveats": ["Spin–orbit coupling, which is left out, may narrow this gap. In our tests on 202 insulators with thallium, pooled over methods from PBE and r²SCAN to hybrids and G₀W₀, it took 0.15 eV off the gap in the median, and up to 1.0."]}, "values": {"volume_Å3_per_atom": 33.04, "density_g_per_cm3": 5.79, "formation_energy_eV_per_atom": -0.719, "band_gap_eV": 2.58, "least_direct_gap_eV": 2.58, "magnetic_order": "none"}, "structure": {"cell": {"a": 8.085}, "sites": [["Tl", "6b", 0, 0.5, 0.5], ["Ta", "2a", 0, 0, 0], ["S", "8c", 0.1643, 0.1643, 0.1643]], "relaxed_in": "RPBE", "starting_structure": "a measured one from the Crystallography Open Database", "before_relaxation": {"space_group": "I-43m", "cell": {"a": 7.67}, "sites": [["Tl", "6b", 0, 0.5, 0.5], ["Ta", "2a", 0, 0, 0], ["S", "8c", 0.18, 0.18, 0.18]]}}, "measured": ["Measured at an unlisted temperature: a = 7.670 Å (Crevecoeur, Acta Crystallographica 17, 757, 1964; COD 2310548). The relaxed volume is 17.1% larger. In the measured cell, the relaxed fractional coordinates put every atom within 0.21 Å of its measured place."], "notes_on_the_results": {"notes": ["Relaxed Tl₃TaS₄: space group I-43m, 8 atoms in the primitive cell, 33.04 Å³ per atom, 5.79 g/cm³", "Neighbours: Tl has 4 S at 3.30 Å [TlS₄, with angles of 69 and 133°]. Ta has 4 S at 2.30 Å [TaS₄ tetrahedron]. S has 1 Ta at 2.30 Å and 3 Tl at 3.30 Å.", "Formation energy: −0.719 eV per atom, from hcp Tl (space group P6_3/mmc), bcc Ta (space group Im-3m) and orthorhombic S₈ (space group Fddd).", "Magnetism: no moments survive from a start with parallel spins.", "Band gap (RPBE): 2.58 eV, direct, at H. Spin–orbit coupling, which is left out, may narrow this gap. In our tests on 202 insulators with thallium, pooled over methods from PBE and r²SCAN to hybrids and G₀W₀, it took 0.15 eV off the gap in the median, and up to 1.0."]}, "run_times": {"this_calculation": ["RPBE single point (8 atoms, 4×4×4 k-mesh, spin-polarised): 6 s on 4 vCPUs (AMD EPYC).", "RPBE relaxation, 2 runs (8 atoms): 15 s (6×6×6 k-mesh, 2 steps) and 17 s (4×4×4 k-mesh, 6 steps) on 4 vCPUs (Intel Xeon).", "RPBE single point with band energies, 2 runs (8 atoms, 32 k-points): 5 s (bands at 8 k-points) and 14 s (bands at 19 k-points) on 4 vCPUs.", "Together these used 3.8 vCPU-minutes."]}}